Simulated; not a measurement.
{"formula": "Nb2MnRh3", "space_group": "Cmmm", "property": "optical response and colour of a metal", "method": {"name": "r²SCAN", "program": "dft", "known_error": "In our tests on 21 metals, its reflectance near 633 nm missed the measured one by 4 percentage points in the median, but by 19 to 28 in copper, TiN and AuAl₂, and in an earlier test by 38 in VN."}, "notes": ["The spectrum is that of independent particles, without local fields or spin–orbit coupling. The free electrons' damping isn't calculated, but taken as 0.1 eV. The transitions between bands are smeared by 0.1 eV, and their lifetimes, which would smooth peaks and dips, are left out.", "A reflectance is a flat surface's at normal incidence, and the colour is that of its mirror reflection in daylight. They and ε are means over polarisations. The film is free-standing and has that mean ε, and the sunlight is AM1.5G. The sphere is far smaller than the wavelength, and a value for a range is a mean over photon energy.", "These are the figures of the magnetic order that is given, and can change much with that order. The plasma energy and colour can be far off if the moments are false.", "The lowest plasmon is taken as the first energy at which ε₁ rises through zero with an ε₂ under 2, or under 5 if that zero is sharp. The strongest peak of energy loss can lie far higher. Over 8 eV ε₁ often grazes zero, so the plasmon can be many eV wide, and another zero could have counted. Its energy hasn't been tested against measurement.", "The remaining notes are on the crystal's structure and ground state.", "r²SCAN can give a metal moments that are too large, or that the real one lacks, and can choose the wrong order."], "values": {"unscreened_plasma_energy_of_free_electrons_eV": 4.85, "least_unscreened_plasma_energy_over_polarisations_eV": 4.29, "polarisation_of_plasmon_and_onset": "along c", "lowest_plasmon_eV": 22.57, "interband_onset_eV": null, "reflectance_percent": {"450 nm": 60, "550 nm": 60, "633 nm": 60, "650 nm": 60}, "permittivity_at_633_nm": {"ε1": 7.0, "ε2": 36}, "interband_ε2": {"0.5 eV": 52, "0.75 eV": 44, "1 eV": 36, "1.25 eV": 34, "1.5 eV": 35, "2 eV": 35, "3 eV": 26, "5 eV": 11}, "colour_CIELAB": {"L*": 82, "a*": 0, "b*": 0, "C*": 0}, "sunlight_absorbed_by_an_opaque_piece_percent": 38, "daylight_through_a_10_nm_film_percent": 12, "width_of_hyperbolic_range_eV": 0.0, "absorption_of_a_small_sphere_in_water_um2_per_um3": {"400 to 700 nm": 8.3, "700 to 1350 nm": 3.6}, "mean_interband_ε2_from_800_to_2500_nm": 39}, "structure": {"cell": {"a": 4.019, "b": 12.048, "c": 3.72}, "sites": [["Nb", "4i", 0, 0.3388, 0], ["Mn", "2a", 0, 0, 0], ["Rh", "2c", 0.5, 0, 0.5], ["Rh", "4j", 0, 0.1652, 0.5]], "relaxed_in": "r²SCAN", "starting_structure": "a calculated one from the Alexandria database"}, "ground_state": {"method": "r²SCAN", "program": "dft", "energy_above_hull_meV_per_atom": 11, "magnetic_order": "ferromagnetic"}, "notes_on_the_results": {"notes": ["The free electrons' plasma energy is 4.85 eV (4.9 along a, 4.3 along b and 5.3 along c). The plasmon is given for light polarised along c, where the crystal conducts best. That polarisation's ε₁ first rises through zero at 0.94 eV, but with an ε₂ of 32 that is too damped to count as a plasmon. The lowest zero that is sharp, or has little loss, is the plasmon at 22.57 eV.", "For light polarised along c, the ε₂ of the transitions between bands is already over 1 at 0.3 eV, the lowest energy that is looked at, so no onset is given. A clear window, in which it stays under 1 just above the plasmon, is looked for only where the plasmon lies under 5 eV.", "At 633 nm, depending on the polarisation, it reflects 60% along a, 63% along b and 57% along c, a contrast of 6 points.", "The absorption of a small sphere of it in water has no strong, clear peak between 0.5 and 5 eV, but rises to 44 μm² per μm³ by 5 eV. The sphere's plasmon needs ε₁ near −3.5 and a small ε₂.", "From 2.31 eV to 3.65 eV, ε₁ is negative for one polarisation and positive for another. But to count as hyperbolic it has to be larger in size than ε₂ in both, and no such range is 0.05 eV wide. Within that stretch it comes nearest at 2.58 eV, where ε is −0.29 + 32i along a, −5.1 + 31i along b and 4.4 + 28i along c."]}, "run_times": {"this_property": ["r²SCAN single point with independent-particle optics (6 atoms, 972 k-points, 107 bands, k·p interpolation between the k-points, spin-polarised): 3.4 min on 4 vCPUs (AMD EPYC)."]}}